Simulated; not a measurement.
{"material": "Pt5AgP", "space_group": "P4/mmm (123)", "method": "Plane-wave PAW DFT in our DFT code, on a perfect, fully ordered crystal, which may really be disordered, or stable only at another pressure or temperature. The main method, r²SCAN, relaxed it at 0 K within its space group, and searched its primitive cell for a lower electronic or magnetic state. Its Fermi surface is in r²SCAN, PBEsol, LAK (the meta-GGA of Lebeda, Aschebrock and Kümmel), HSE06 and r²SCAN with spin–orbit coupling, all from that structure and any moments, with no further search. Spin–orbit coupling is left out unless it's named. The interpolated bands were cut into sheets at a row of energies, for a thermal mean at 295 K, and Chambers's formula was summed over the electrons' semiclassical orbits on them, without magnetic breakdown. Except in any section on phonons, the scattering isn't calculated. Every state is assumed to have either the same mean free path λ or the same relaxation time, whose size then cancels from the weak-field Hall coefficient. In r²SCAN, PBEsol, LAK and HSE06 the sheets are the program's coarser ones, since the run with the usual ones failed. The Hall tensors for assumed scattering in r²SCAN, PBEsol, LAK and HSE06, at 295 K, and any bands' parts of them, come instead from further runs, in which our own code summed the weak-field limit of Chambers's formula over the sheets' triangles, with no orbits. Those sheets were cut at the usual accuracy, though in HSE06 without the program's optional refinement.", "definitions": "The Hall tensor R is that of E = (R B) × J, and is negative for electrons. Its mean is a third of its trace. The Hall density is 1/|eR|, from that mean, and counts the carriers only for a single round pocket. ρλ is the resistivity times an equal path, and its mean is that of the mean conductivity. The Hall mobility is the size of the mean R over the mean resistivity, so in an anisotropic metal it mixes directions. It's left out where the anisotropy is extreme, or puts it above the mobility for every choice of axes. The ballistic conductance is per area of the named plane. x lies along a, y in the plane of a and b, and z at right angles to both.", "tests": "Our tests, as shares of a Hall tensor's largest component (or of 0.5e-10 m³/C, if that is more), for assumed scattering: in the main method, finer meshes and sheets moved about 4,000 metals' tensors at 0 K by a median 0.3%, about one in 100 by over 10%, and the worst by 56%. Our own sum over the triangles stands in for the orbits where the usual sheets failed, where ρλ differs over tenfold between directions, or where the tensors at 0 and 295 K lie very far apart. In PBEsol, VASP with BoltzTraP2 repeated 131 cells of up to 8 atoms within a median 2.5% for equal paths and 5% for equal times, though a tenth were over about 20% off, and the worst 73%. The finer settings moved the mean transverse magnetoresistance at 100 T nm by a median 0.3% of itself and up to 20%, where it's over 0.001%. HSE06's k-mesh is twice as coarse as the others', and neither it nor the phonons' meshes were tested.", "lab_check": "Our Hall coefficients missed their lab check, which was fixed beforehand for equal paths. In 15 nonmagnetic compounds at room temperature, two of them silicides and none an aluminide, the main method's differed from the measured ones by a median 59%, with one sign wrong, and 5 of 14 elements' signs were wrong too. For equal times the compounds' differed by 57%, with no sign wrong. With the phonons' own scattering they differed by 39%, with no sign wrong, in the 14 that gave a value. Most of the measurements are of films or were read off figures, and three doubtful ones were left out. Other studies of three of our worst misses, which we looked for only afterwards, differ from those used by up to tenfold and lie nearer to ours, so these figures may overstate our errors up to twofold.", "series": ["Crystals in P4/mmm with 1 P, 1+4 Pt and 1 X in the primitive cell: Hall coefficients"], "doubts": ["Some of these results are doubtful; see the notes after them."], "with_the_phonons'_scattering": {"method": "The linearised Boltzmann equation was solved at 295 K, at each functional's own 0 K lattice and without spin–orbit coupling, with harmonic phonons and their couplings from density-functional perturbation theory. It leaves out thermal expansion, anharmonicity, defects and all other scattering. The mean free path is ρλ over the resistivity, averaged over three axes.", "no_result": {"r²SCAN": "Its harmonic phonons have imaginary modes, of up to 2.3i meV, beside which the scattering has no converged value."}}, "Hall_coefficient_at_295_K_for_assumed_scattering_1e-10_m3_C": {"r²SCAN": {"equal_mean_free_paths": {"field along a": 1.25, "field along c": 0.778, "mean": 1.09}, "equal_relaxation_times": {"field along a": -0.233, "field along c": -1.2, "mean": -0.556}}, "PBEsol": {"equal_mean_free_paths": {"field along a": 1.38, "field along c": 0.936, "mean": 1.23}, "equal_relaxation_times": {"field along a": 0.279, "field along c": -1.03, "mean": -0.159}}, "LAK": {"equal_mean_free_paths": {"field along a": 0.967, "field along c": 0.673, "mean": 0.869}, "equal_relaxation_times": {"field along a": -0.99, "field along c": -1.13, "mean": -1.04}}, "HSE06": {"equal_mean_free_paths": {"field along a": 0.967, "field along c": 0.479, "mean": 0.804}, "equal_relaxation_times": {"field along a": -0.631, "field along c": -1.05, "mean": -0.771}}, "r²SCAN with spin–orbit coupling": {"equal_mean_free_paths": {"field along a": 0.028, "field along c": 0.357, "mean": 0.138}, "equal_relaxation_times": {"field along a": -0.381, "field along c": -1.56, "mean": -0.774}}}, "its_mean_for_equal_paths": {"sign": "All 5 methods with a value have it positive, though they share that assumption.", "range_across_methods_1e-10_m3_C": 1.09, "as_percent_of_their_mean_size": 130.0, "equal_times_give_the_opposite_sign_in": ["r²SCAN", "PBEsol", "LAK", "HSE06", "r²SCAN with spin–orbit coupling"]}, "by_band_in_r²SCAN_for_equal_paths": {"about": "The bands near the Fermi level, upwards in energy, but for those with next to no part. Two that a screw axis sticks together on a face of the zone count as one.", "bands": [{"percent_of_the_conductivity": 2.1, "part_of_the_mean_Hall_coefficient_1e-10_m3_C": 0.176}, {"percent_of_the_conductivity": 7.5, "part_of_the_mean_Hall_coefficient_1e-10_m3_C": 0.514}, {"percent_of_the_conductivity": 42.4, "part_of_the_mean_Hall_coefficient_1e-10_m3_C": 2.11}, {"percent_of_the_conductivity": 47.9, "part_of_the_mean_Hall_coefficient_1e-10_m3_C": -1.7}]}, "magnetoresistance": {"about": "The rise of the resistivity in a field, in % and to no finer than 0.001, for equal paths. It depends only on the field times the path. A mean is over fields and currents along x, y and z. These values have no lab check.", "transverse_mean": {"r²SCAN": {"100 T nm": 2.3, "1000 T nm": 57.0}, "PBEsol": {"100 T nm": 2.5, "1000 T nm": 59.0}, "LAK": {"100 T nm": 2.2, "1000 T nm": 54.0}, "HSE06": {"100 T nm": 2.0, "1000 T nm": 52.0}, "r²SCAN with spin–orbit coupling": {"100 T nm": 1.4, "1000 T nm": 47.0}}, "longitudinal_mean": {"r²SCAN": {"100 T nm": 0.82, "1000 T nm": 18.0}, "PBEsol": {"100 T nm": 0.86, "1000 T nm": 19.0}, "LAK": {"100 T nm": 0.8, "1000 T nm": 17.0}, "HSE06": {"100 T nm": 0.7, "1000 T nm": 17.0}, "r²SCAN with spin–orbit coupling": {"100 T nm": 0.55, "1000 T nm": 16.0}}, "in_r²SCAN_at_100_T_nm": {"field along x": {"current along x": 0.83, "current along y": 1.8, "current along z": 3.9}, "field along y": {"current along x": 1.8, "current along y": 0.83, "current along z": 3.9}, "field along z": {"current along x": 1.3, "current along y": 1.3, "current along z": 0.79}}}, "Fermi_surface": {"r²SCAN": {"rho_lambda_1e-16_ohm_m2": {"along a": 9.05, "along c": 8.92, "mean": 9.01}, "mean_speed_1e5_m_s": 5.56, "ballistic_conductance_1e15_S_m2": {"(001)": 0.818, "(100)": 0.826, "(110)": 0.822, "(101)": 0.84, "(111)": 0.819}}, "PBEsol": {"rho_lambda_1e-16_ohm_m2": {"along a": 8.69, "along c": 9.23, "mean": 8.86}, "mean_speed_1e5_m_s": 5.18, "ballistic_conductance_1e15_S_m2": {"(001)": 0.81, "(100)": 0.855, "(110)": 0.848, "(101)": 0.858, "(111)": 0.84}}, "LAK": {"rho_lambda_1e-16_ohm_m2": {"along a": 9.37, "along c": 8.97, "mean": 9.23}, "mean_speed_1e5_m_s": 5.77, "ballistic_conductance_1e15_S_m2": {"(001)": 0.805, "(100)": 0.798, "(110)": 0.797, "(101)": 0.818, "(111)": 0.797}}, "HSE06": {"rho_lambda_1e-16_ohm_m2": {"along a": 9.65, "along c": 9.18, "mean": 9.49}, "mean_speed_1e5_m_s": 6.74, "ballistic_conductance_1e15_S_m2": {"(001)": 0.79, "(100)": 0.777, "(110)": 0.777, "(101)": 0.793, "(111)": 0.778}}, "r²SCAN with spin–orbit coupling": {"rho_lambda_1e-16_ohm_m2": {"along a": 10.5, "along c": 11.3, "mean": 10.8}, "mean_speed_1e5_m_s": 4.6, "ballistic_conductance_1e15_S_m2": {"(001)": 0.655, "(100)": 0.7, "(110)": 0.699, "(101)": 0.708, "(111)": 0.692}}}, "at_0_K": {"Hall_coefficient_1e-10_m3_C": {"r²SCAN": {"equal_mean_free_paths": {"field along a": 1.47, "field along c": 0.894, "mean": 1.27}, "equal_relaxation_times": {"field along a": -0.054, "field along c": -1.16, "mean": -0.422}}}, "largest_change_of_a_component_with_finer_meshes_and_sheets_in_r²SCAN": {"equal_mean_free_paths": {"1e-10_m3_C": 0.033, "percent_of_the_largest_component": 2.3}, "equal_relaxation_times": {"1e-10_m3_C": 0.003, "percent_of_the_largest_component": 0.2}}}, "copper_calculated_likewise": {"Hall_coefficient_at_295_K_1e-10_m3_C": {"with_the_phonons'_scattering": {"r²SCAN": -0.399, "PBEsol": -0.389, "RPBE": -0.477}, "equal_mean_free_paths": {"r²SCAN": -0.357, "PBEsol": -0.358, "LAK": -0.35, "HSE06": -0.375}, "equal_relaxation_times": {"r²SCAN": -0.452, "PBEsol": -0.453, "LAK": -0.444, "HSE06": -0.472}}, "transverse_magnetoresistance_at_100_T_nm_percent": {"r²SCAN": 0.027, "PBEsol": 0.027, "LAK": 0.027, "HSE06": 0.028}}, "structure_in_r²SCAN": {"conventional_cell": {"lengths_A": [3.9172, 3.9172, 7.0758], "angles_deg": [90.0, 90.0, 90.0]}, "primitive_vectors_A": [[3.9172, 0.0, 0.0], [0.0, 3.9172, 0.0], [0.0, 0.0, 7.0758]], "fractional_sites": [["Pt", 0.0, 0.0, 0.0], ["Pt", 0.0, 0.5, 0.2979], ["Pt", 0.5, 0.0, 0.2979], ["Pt", 0.0, 0.5, 0.7021], ["Pt", 0.5, 0.0, 0.7021], ["Ag", 0.5, 0.5, 0.0], ["P", 0.0, 0.0, 0.5]]}, "notes_on_the_results": {"doubts": ["In HSE06 the program warned of a possible lower state, with a gap or unpaired spins, though true metals can get that warning too. None was searched for.", "Its lattice has imaginary harmonic phonons at 295 K in r²SCAN, of up to 2.3i meV. Whether the real crystal keeps this structure wasn't calculated.", "The mean Hall coefficient's sign depends on the scattering: r²SCAN's for equal paths is the opposite of that for equal times, and so may be wrong.", "In r²SCAN its bands' parts of the mean Hall coefficient for equal paths nearly cancel, so unequal scattering could change even its sign."]}, "run_times": ["r²SCAN relaxation of the crystal, with a search for lower electronic states, in our DFT code (7 atoms): 137 s on 32 vCPUs (Intel Xeon).", "r²SCAN Fermi sheets at 295 K, with their orbits in a magnetic field, in our DFT code, in which at least one calculation stopped for want of memory: 41 s on 16 vCPUs (AMD EPYC).", "r²SCAN Fermi sheets at 295 K, with their orbits in a magnetic field, in our DFT code (7 atoms): 188 s on 16 vCPUs (Intel Xeon).", "r²SCAN Fermi sheets at 0 K, with their orbits in a magnetic field, in our DFT code, 2 runs (7 atoms): 29 to 51 s each on 16 vCPUs (AMD EPYC).", "PBEsol Fermi sheets at 295 K, with their orbits in a magnetic field, in our DFT code, in which at least one calculation stopped for want of memory: 32 s on 16 vCPUs (AMD EPYC).", "PBEsol Fermi sheets at 295 K, with their orbits in a magnetic field, in our DFT code (7 atoms): 58 s on 16 vCPUs (AMD EPYC).", "LAK Fermi sheets at 295 K, with their orbits in a magnetic field, in our DFT code, in which at least one calculation stopped for want of memory: 34 s on 16 vCPUs (AMD EPYC).", "LAK Fermi sheets at 295 K, with their orbits in a magnetic field, in our DFT code (7 atoms): 84 s on 16 vCPUs (Intel Xeon).", "HSE06 Fermi sheets at 295 K, with their orbits in a magnetic field, in our DFT code, in which at least one calculation stopped for want of memory: 67 s on 16 vCPUs (Intel Xeon).", "HSE06 Fermi sheets at 295 K, with their orbits in a magnetic field, in our DFT code (7 atoms): 51 s on 16 vCPUs (Intel Xeon).", "r²SCAN with spin–orbit coupling Fermi sheets at 295 K, with their orbits in a magnetic field, in our DFT code (7 atoms): 403 s on 16 vCPUs (Intel Xeon).", "r²SCAN phonons and their Hall coefficient, in our DFT code (7 atoms): 1,933 s on 32 vCPUs (AMD EPYC).", "r²SCAN Fermi sheets at 295 K, for the sum over their triangles, in our DFT code, 2 runs (7 atoms): 47 to 431 s each on 16 vCPUs (AMD EPYC).", "PBEsol Fermi sheets at 295 K, for the sum over their triangles, in our DFT code, 2 runs (7 atoms): 24 to 169 s each on 16 vCPUs (AMD EPYC).", "LAK Fermi sheets at 295 K, for the sum over their triangles, in our DFT code, 2 runs (7 atoms): 110 to 142 s each on 16 vCPUs (AMD EPYC, Intel Xeon).", "HSE06 Fermi sheets at 295 K, for the sum over their triangles, in our DFT code (7 atoms): 58 s on 16 vCPUs (Intel Xeon)."]}